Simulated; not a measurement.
{"formula": "Mg8Au6Al", "space_group": "R-3", "property": "electric field gradients and quadrupole couplings", "method": {"name": "r²SCAN", "program": "dft", "known_error": "These runs use's own PAW data, which differ from the ground state's."}, "notes": ["The gradients are for atoms at rest. Vzz is the tensor's principal value of largest size. A coupling is the size of eQVzz/h, for the isotope's tabulated quadrupole moment Q (Stone, IAEA, INDC(NDS)-0833, 2021). A site's number counts its element's sites in the structure's order.", "Spin–orbit coupling is left out, which can move the gradients at and beside Au. In our tests it moved some heavy elements' by next to nothing, and Bi's in Bi₂Se₃ by over half."], "caution": "Some of these results are doubtful; see the notes after them.", "values": {"sites": {"Mg1": {"Vzz_1e21_V_per_m2": 2.22, "asymmetry": 0.0, "isotope": "25Mg", "quadrupole_coupling_size_MHz": 10.7, "highest_NQR_line_MHz": 3.2}, "Mg2": {"Vzz_1e21_V_per_m2": -1.36, "asymmetry": 0.28, "isotope": "25Mg", "quadrupole_coupling_size_MHz": 6.54, "highest_NQR_line_MHz": 1.93}, "Au": {"Vzz_1e21_V_per_m2": -10.4, "asymmetry": 0.04, "Vzz_axis": "at 41° to its shortest bond (to Al)", "isotope": "197Au", "quadrupole_coupling_size_MHz": 137, "highest_NQR_line_MHz": 68.5}, "Al": {"Vzz_1e21_V_per_m2": 3.57, "asymmetry": 0.0, "isotope": "27Al", "quadrupole_coupling_size_MHz": 12.6, "highest_NQR_line_MHz": 3.79}}}, "structure": {"cell": {"a": 7.751, "c": 16.929}, "sites": [["Mg", "6c", 0, 0, 0.334], ["Mg", "18f", 0.0018, 0.3409, 0.8838], ["Au", "18f", 0.0004, 0.3241, 0.0541], ["Al", "3a", 0, 0, 0]], "relaxed_in": "r²SCAN", "starting_structure": "a calculated one from the Alexandria database"}, "ground_state": {"method": "r²SCAN", "program": "dft", "energy_above_hull_meV_per_atom": 13, "magnetic_order": "none"}, "notes_on_the_results": {"notes": ["Among the atoms of Au, Vzz lies along 3 different directions.", "By Löwdin's projections in the DFT code, Au's d orbitals hold 9.80 electrons, and dxy + dx²−y² − (dxz + dyz)/2 − dz² is +0.01, with z along the axis of Vzz. These counts move charge from anions to cations, so they compare only between sites with like neighbours, and to about 0.03 electron. A positive imbalance makes Vzz more positive, but uneven p orbitals, which aren't counted, often outweigh it.", "The gradient at Au is less sure than the known error says. Those of linear gold(I) were 11 to 38% too small, and those of square-planar gold(III) up to 1.9 mm/s off, most of all where the measured one is near zero.", "At Mg1, Mg2 and Al, a coarser mesh of k-points may change the gradient by up to a quarter, or by 0.04 × 10²¹ V/m² where it is small."]}, "run_times": {"this_property": ["r²SCAN single point with electric field gradients (15 atoms, 640 k-points): 82 s on 4 vCPUs (Intel Xeon).", "r²SCAN single point with electric field gradients on a coarser k-mesh as a check (15 atoms, 324 k-points): 64 s on 4 vCPUs (Intel Xeon).", "r²SCAN single point (15 atoms, 324 k-points): 14 s on 16 vCPUs (AMD EPYC).", "Together these used 13 vCPU-minutes."]}}